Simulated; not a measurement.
{"formula": "La5Ni2", "space_group": "C2/c", "property": "plasma frequency and Fermi velocity", "method": {"name": "r²SCAN", "program": "The DFT code and BoltzTraP2 26.3.1", "known_error": "In our tests on 28 metals, its plasma frequencies missed the measured ones by 13% in the median and were mostly too high, most of all in the magnets Fe and FeSn, at 1.7 and 2.6 times the measured."}, "notes": ["BoltzTraP2 interpolated the bands from 3085 irreducible k-points. The sums over the Fermi surface are at 300 K, without spin–orbit coupling. The plasma frequency is Drude's, unscreened. All electrons are taken to have one mean free path λ, which isn't calculated. Correlations that make electrons heavier are left out."], "structure": {"cell": {"a": 17.335, "b": 6.719, "c": 7.053, "beta": 95.91}, "sites": [["La", "4e", 0, 0.0673, 0.25], ["La", "8f", 0.0938, 0.3934, 0.9201], ["La", "8f", 0.2132, 0.068, 0.3303], ["Ni", "8f", 0.1067, 0.1988, 0.5775]], "relaxed_in": "r²SCAN", "starting_structure": "a calculated one from the Alexandria database"}, "values": {"plasma_frequency_eV": 1.85, "rms_fermi_velocity_1e5_m_per_s": 1.9, "resistivity_times_mean_free_path_1e-16_ohm_m2": 29.6, "lowest_plasma_frequency_eV": 1.71, "highest_plasma_frequency_eV": 2.0, "resistivity_times_mean_free_path_along_best_axis_1e-16_ohm_m2": 26.1, "resistivity_times_mean_free_path_along_worst_axis_1e-16_ohm_m2": 33.6}, "ground_state": {"method": "r²SCAN", "program": "dft", "energy_above_hull_meV_per_atom": 2, "magnetic_order": "none"}, "notes_on_the_results": {"notes": ["The plasma frequency is 2.00 eV at 21° from [10−1], 1.83 at 25° from [101] and 1.71 along b, with a root mean square of 1.85. On their own k-mesh, these sums have 1.06 states per eV and atom at the Fermi level.", "The resistivity times λ is 26.1 × 10⁻¹⁶ Ω m² at 8° from [10−1], 30.0 at 29° from the normal to the ab plane and 33.6 along b, with a harmonic mean of 29.6."]}, "run_times": {"this_property": ["r²SCAN single point with band energies, 13 runs (14 atoms, 120 k-points): from 17 s (bands at 57 k-points) to 3.4 min (bands at 771 k-points) on 16 vCPUs, summing to 12 min.", "BoltzTraP2, band interpolation and Boltzmann transport, 5 runs (14 atoms, 10 bands): from 2 s (57 irreducible k-points) to 57 s (3,085 irreducible k-points) on 4 vCPUs (AMD EPYC), summing to 73 s.", "Together these used 3.4 vCPU-hours."]}}